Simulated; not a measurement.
{"formula": "YRuIn2", "space_group": "Cmcm", "property": "Bader charges", "method": {"name": "r²SCAN, with Bader's analysis of the density", "program": "our DFT code", "known_error": "In our tests on over 100 crystals, our DFT code's and VASP's mean charges of an element differed by 0.01 e in the median, and by about 0.3 e at most, in perchlorates, where our DFT code's match a calculation with all the electrons."}, "notes": ["A Bader charge is not an oxidation state: in a salt it's usually smaller, and in an alloy it also counts how the atoms share the space.", "Our own script averages the atoms' charges, and gives any maximum of the density on a bond between two like atoms of a non-metal or metalloid to those atoms.", "Electrons between the atoms, as in an electride, count as an atom's unless the density has a maximum there."], "values": {"mean_charges_e": {"Y": 1.63, "Ru": -1.33, "In": -0.15}, "mean_basin_volumes_Å3": {"Y": 16.6, "Ru": 23.6, "In": 23.4}}, "structure": {"cell": {"a": 4.042, "b": 10.077, "c": 8.545}, "sites": [["Y", "4c", 0, 0.0701, 0.25], ["Ru", "4c", 0, 0.7798, 0.25], ["In", "8f", 0, 0.3538, 0.046]], "relaxed_in": "r²SCAN", "starting_structure": "a calculated one from the Alexandria database"}, "ground_state": {"method": "r²SCAN", "program": "our DFT code", "energy_above_hull_meV_per_atom": 29, "magnetic_order": "none"}, "run_times": {"this_property": ["Our DFT code, r²SCAN single point with Bader charges (8 atoms, 576 k-points): 34 s on 4 vCPUs (AMD EPYC)."]}}